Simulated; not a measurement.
{"defect": "a dangling bond on Si, backed by one Ge, one O and one Si", "passivant": "NH₂", "place": "0.7 Å into the Si₀.₅Ge₀.₅ from interface 2, strained Si₀.₅Ge₀.₅(001) under SiO₂", "stack": "SiO₂ on strained Si₀.₅Ge₀.₅(001)", "series": ["one dangling bond's passivants (at H111, a dangling bond on Si, backed by one Ge, one O and one Si) in a stack of SiO₂ on strained Si₀.₅Ge₀.₅(001), by the passivant", "NH₂ on the dangling bonds in a stack of SiO₂ on strained Si₀.₅Ge₀.₅(001)", "NH₂, at the dangling bond that H111 leaves in a stack of SiO₂ on Si(001) (model 3), and in stacks of the same bonding, by the channel's share of Ge"], "model": "The clean cell has 208 atoms and is 10.9 × 10.9 Å in the plane. It repeats 18 Å of Si₀.₅Ge₀.₅ and 12 Å of amorphous SiO₂, with no vacuum. In the plane the Si₀.₅Ge₀.₅ has r²SCAN's lattice constant of Si (a = 5.444 Å). The alloy is ordered, but its atoms that bond to the film's anions are all Si, and so are those that bear H. Its band edges are those of a 16-atom cell, which in r²SCAN lay within 0.06 eV (about 10% of the gap) of the mean of six random 64-atom ones. The film is one small, fully bonded network of about 2.2 g/cm³, which stands in for the glass. The channel's atoms with one, two and three bonds to O number 2, 5 and 2 at interface 1, and 2, 5 and 0 at interface 2. The cell has the bonds of a model of SiO₂ on Si(001). That is one of 48 networks that were annealed by switching bonds under a model of springs, with six H atoms on chosen sorts of site. The learned potential PET-MAD relaxed the lowest, and r²SCAN chose among eight for a low energy, a clean gap, a small field in the channel and a usual density. The cell was aged until 47 anneals and pushes with PET-MAD proposed nothing that r²SCAN put 0.01 eV lower. r²SCAN then relaxed its atoms and its period. A real interface has many local structures, and this is only one. The disorder of so small a cell leaves a built-in field of about 0.5 V/nm in the film, in HSE06, which shifts its levels with depth.", "method": "Plane-wave PAW DFT in our DFT code, with waves that fade out about a cutoff of 510 eV and end at 561, the one k-point (¼, ¼, ¼) and 0.01 eV of Gaussian smearing. The meta-GGA r²SCAN and the screened hybrid HSE06 each relaxed all the atoms, at a fixed lattice. The learned potential PET-MAD, which knows no charge, relaxed 11 starts of the bare defect and 60 with the passivant, and proposed their forms. Rough neutral single points, and then the relaxed states' orbitals, suggested which charges could be stable with the Fermi level between about -1.6 and 2.5 eV on HSE06's scale below. No charge past ±4 was tried, nor past ±2 in a cell that differs from the clean one only by an O atom or an added H. r²SCAN relaxed the likeliest forms, and any that were built by rule, with the charge +1, 0 or −1 when bare and 0 with the passivant. In each charge that the passivated one held, it also relaxed any new form among the lowest two that another learned potential found from those forms and 32 or more distortions. For the passivated defect that search had two rounds, whose starts and forms are counted together, repeats included. The second had more and other distortions, and handed up to twice as many forms to r²SCAN. HSE06 relaxed the lowest of them, and further starts. Each charge's lowest state was then solved again with a free spin and a search for lower electronic states. A charge counts only if it stays at the defect, and its periodic images are removed by this study's own solution of Komsa and Pasquarello's model for layered dielectrics. The single points are only of the charges that HSE06 holds. So small a cell can't show a shallow level. A layer's band edges are calculated apart, in the same functional on a k-mesh, and lined up by the potential at its inner atoms. They are the bulk material's, and lack a thin layer's confinement, though a monolayer's are those of the lone sheet. A crystal's have r²SCAN's shift from spin–orbit coupling, which nothing else has, and a glass's lie in the tails of its bands. No energy has vibrations or temperature.", "known_errors": "Against 10 measured activation energies of H₂'s reaction with dangling bonds and of the H's loss, with zero-point terms, HSE06 was 0.35 eV off on average (16% of their size). That missed our marks, but beat predicting no change between like cases. The others' mean misses were: HISS 0.36 eV (17%), r²SCAN 0.39 eV (18%). At the Si and Ge of a channel, its barriers counted from H₂ in the gas were on average 0.33 eV too low (21%), and its energies to free an H atom 0.48 eV too high (18%). Some of the measured barriers count from H₂ dissolved in the oxide, which could move that first error by 0.1 eV (6%) either way. Those are all in Si, SiGe, SiC or SiO₂, and no other material's, passivant's or step's energy was checked. r²SCAN's anharmonic X–H stretches were on average 2.6% from 12 measured ones, some of them on free surfaces. That failed our check, as it did no better between like cases than predicting no change. Against 10 measured levels of dangling bonds at Si and SiC under SiO₂, HSE06 was 0.58 eV off on average (28% of the gap). That failed our check, as it did no better between like cases than predicting no change. On Si its +1/0 levels were on average 0.31 eV too low (28%), and its 0/−1 levels 0.13 eV too high (12%). On SiC those of a C adatom over a second-layer C, which may not be the measured centre, were 2.01 eV too high (62%). Against 46 measured levels of main-group defects in bulk crystals, placed in the middle of such stacks' channels, HSE06 gave a value for 43, and was 0.13 eV off on average (7% of the gap). That missed our marks, but beat predicting no change between like cases. Against 24 measured levels of transition metals placed likewise, HSE06 was 0.18 eV off on average (13% of the gap). That passed our check. Against 9 measured levels in insulators, which are less surely assigned, HSE06 gave a value for 7, and was 0.54 eV off on average (8% of the insulator's calculated gap), mostly too low. That missed our marks, but beat predicting no change between like cases. Against 36 measured valence offsets at insulators, HSE06 was 0.73 eV off on average (36% of their size), mostly too low. That missed our marks, but beat predicting no change between like cases. HSE06's isotropic hyperfine couplings were a median of 22% from 9 measured ones. That missed our marks, but beat predicting no change between like cases. This stack's HSE06 barrier for electrons from Si₀.₅Ge₀.₅ into amorphous SiO₂, as a mean over its interfaces, is 0.70 eV (23%) under one laboratory's measurement. A 4×4 k-mesh moved r²SCAN's formation energies of seven defects by up to 0.03 eV (about 1%) in a stack on Si that is 12 Å wide, and a Si vacancy's by 0.18 eV (about 5%) in one of 11 Å. The search for forms had one round unless the method says two, and it can miss a lower one, above all in a glass. After one round, a harder search put some charge over 0.1 eV lower in r²SCAN in 18 of 70 random defects, by 0.55 eV on average (19% of those formation energies) and up to 1.3. After two, a third round did so in 8 of 50 others, by 0.47 eV on average (23% of those formation energies) and up to 1.0. A state with fewer than two unpaired electrons had our DFT code's light search for lower electronic states, and its standard one lowered none of 180 such states. In 139 defects, VASP's r²SCAN levels on the same structures differed by 0.02 eV on average (0.8% of the first layer's HSE06 gap). In 73 cases drawn at random, a wider search from another seed found a passivated form over 0.1 eV lower in r²SCAN for 21, by up to 3.44 eV (74% of its binding energy). In 69 cases, VASP's r²SCAN binding energy on the same structures differed by 0.03 eV on average (0.5%).", "notes": ["The stack was built round an H atom at this site, so a larger passivant may have less room than one that was there as the insulator grew.", "In each charge the search preferred forms in which the passivant stays as a cap on that atom. One with other bonds can be lower.", "Bare: At a level outside the gap of Si₀.₅Ge₀.₅, one of the two charges would in time give its carrier to those bands. It stays at the defect here, since this thin cell's gap is wider or its own atoms hold it.", "With the passivant: No other charge was run, as no form had an orbital at the defect that could take one in that range. This cell can't show a shallow level.", "With the passivant: The defect may have further levels in its own layer's wider gap, since a charge whose orbital lies in the bands of Si₀.₅Ge₀.₅ can't be kept on it here.", "With the passivant: In charge 0 it lies 0.5 Å into the amorphous SiO₂ from interface 2, strained Si₀.₅Ge₀.₅(001) under SiO₂."], "conventions": "Edges, levels and orbitals count from each functional's own valence edge of Si₀.₅Ge₀.₅, where that layer comes nearest to the bare defect. A built-in field makes that edge vary with depth, which moves any energy that changes the charge. A binding energy is what it takes to remove the passivant, and a reaction energy is negative where passivation gives energy off. An energy at an edge or at mid-gap has the Fermi level there in Si₀.₅Ge₀.₅, and each defect in its lowest held charge. Atoms keep their numbers in the clean stack, added ones follow those, and z runs across the layers. Each near atom is at its periodic image nearest the defect, so a bond may cross the cell's edge. An IAO charge is an atom's charge in our DFT code's intrinsic atomic orbitals.", "band_edges_eV": {"HSE06": {"Si₀.₅Ge₀.₅": {"valence": 0.0, "conduction": 0.74}, "amorphous SiO₂": {"valence": -4.68, "conduction": 2.8}}, "HISS": {"Si₀.₅Ge₀.₅": {"valence": 0.0, "conduction": 0.98}, "amorphous SiO₂": {"valence": -5.21, "conduction": 3.33}}, "TASK": {"Si₀.₅Ge₀.₅": {"valence": 0.0, "conduction": 0.72}, "amorphous SiO₂": {"valence": -4.43, "conduction": 4.07}}, "r²SCAN": {"Si₀.₅Ge₀.₅": {"valence": 0.0, "conduction": 0.42}, "amorphous SiO₂": {"valence": -4.05, "conduction": 2.32}}, "G₀W₀ from HSE06, in the bulk crystal, on HSE06's scale, with no like correction to the defect's levels": {"known_error": "G₀W₀'s edges aren't shown to be better than the hybrids'. It has no vertex terms or vibrations, its gap of Si is 1.41 eV, or 26% over the 1.12 measured at room temperature, and a start from r²SCAN made seven crystals' gaps 6 to 15% narrower.", "Si₀.₅Ge₀.₅": {"valence": -0.55, "conduction": 0.43}}}, "binding_energy_eV": {"against a free NH₂ radical": {"with both in charge 0": {"HSE06": 3.02, "HISS": 3.08, "r²SCAN": 3.14}, "at the valence edge": {"HSE06": 2.91, "HISS": 2.88, "r²SCAN": 3.14}, "at mid-gap": {"HSE06": 3.02, "HISS": 3.08, "r²SCAN": 3.14}, "at the conduction edge": {"HSE06": 3.02, "HISS": 3.08, "r²SCAN": 3.14}}}, "reaction_energy_at_mid-gap_eV": {"exchanging atoms with N₂ molecules and H₂ molecules": {"HSE06": -1.54, "HISS": -1.73, "r²SCAN": -1.66}, "from NH₃, giving off 1/2 H₂": {"HSE06": -0.43, "HISS": -0.5, "r²SCAN": -0.67}}, "effect on the gap of Si₀.₅Ge₀.₅": {"bare, it has a deep level in the gap; with the passivant, it is neutral across the gap": ["HSE06", "HISS"], "bare, it is neutral across the gap; with the passivant, it is neutral across the gap": ["r²SCAN"]}, "lowest_held_charges_as_the_Fermi_level_rises_through_that_gap": {"bare": {"HSE06": ["+1", "0"], "HISS": ["+1", "0"], "TASK": ["0"], "r²SCAN": ["0"]}, "passivated": {"HSE06": ["0"], "HISS": ["0"], "r²SCAN": ["0"]}}, "charge_transition_levels_eV": {"bare": {"+1/0": {"HSE06": 0.11, "HISS": 0.21, "TASK": -0.09, "r²SCAN": -0.12}, "0/−1": {"HSE06": 0.86, "HISS": 1.21, "TASK": 0.89, "r²SCAN": 0.64}}, "passivated": "No deep level was found."}, "agreement_of_the_functionals": {"spread_of_the_binding_energy_at_mid-gap": "0.12 eV, or 4% of HSE06's binding energy", "all_give_the_reaction_with_the_elements_one_sign": true, "all_give_one_effect_on_the_gap": false}, "bare_at_mid-gap_in_HSE06": [{"charge": "0", "net_spin_moment_mu_B": 1, "atoms": [{"atom": "Si1", "bonds_angstrom": {"O154": 1.634, "Si10": 2.318, "Ge9": 2.366}, "bond_angles_degrees": [108.7, 110.7, 115.5], "iao_charge": 0.57, "iao_charge_in_the_clean_stack": 0.71}], "largest_move_of_a_host_atom_angstrom": {"within 5 Å": 0.4, "beyond": 0.08}, "hirshfeld_spins": {"Si1": 0.53}, "hyperfine_couplings_MHz": [{"atom": "Si1", "isotope": "Si-29", "isotropic": -521.4, "principal_values": [-650.7, -459.2, -454.2]}, {"atom": "O187", "isotope": "O-17", "isotropic": -45.3, "principal_values": [-54.1, -40.9, -40.8]}, {"atom": "O154", "isotope": "O-17", "isotropic": -23.2, "principal_values": [-43.7, -13.4, -12.5]}, {"atom": "Si10", "isotope": "Si-29", "isotropic": -32.4, "principal_values": [-43.0, -28.7, -25.5]}], "localised_orbitals": [{"eV": -0.3, "spin": "up", "filling": 1.0, "share_on_the_near_atoms": 0.79, "largest_shares": {"Si1": 0.39, "Ge9": 0.07, "Si10": 0.07, "O154": 0.06}}], "included_correction_for_periodic_images_eV": 0.0}], "passivated_in_HSE06": [{"charge": "0", "net_spin_moment_mu_B": 0, "atoms": [{"atom": "N209", "bonds_angstrom": {"H210": 1.003, "H211": 1.007, "Si1": 1.689}, "bond_angles_degrees": [108.8, 115.0, 118.6], "iao_charge": -0.92}, {"atom": "H210", "bonds_angstrom": {"N209": 1.003}, "iao_charge": 0.3}, {"atom": "H211", "bonds_angstrom": {"N209": 1.007}, "iao_charge": 0.29}, {"atom": "Si1", "bonds_angstrom": {"O154": 1.642, "N209": 1.689, "Si10": 2.356, "Ge9": 2.356}, "bond_angles_degrees": [98.1, 102.7, 104.1, 107.0, 120.0, 126.3], "iao_charge": 1.0, "iao_charge_in_the_clean_stack": 0.71}], "new_bonds_angstrom": {"Si1–N209": 1.69, "N209–H210": 1.0, "N209–H211": 1.01}, "largest_move_of_a_host_atom_angstrom": {"within 5 Å": 0.35, "beyond": 0.19}, "included_correction_for_periodic_images_eV": 0.0, "near_atoms_angstrom": {"N209": [-0.15, 0.13, -0.18], "H211": [0.32, -0.34, -0.94], "H210": [0.26, 1.03, -0.06], "Si1": [-0.44, -0.82, 1.18], "O154": [-1.3, -2.02, 0.45], "O187": [2.36, 1.09, -0.08], "O178": [1.25, 0.61, -2.46], "Ge9": [-1.51, 0.68, 2.65], "Si133": [2.63, 0.76, -1.65], "O207": [-0.4, 2.58, -1.86], "Si129": [-2.05, -2.34, -0.96], "Si142": [-0.03, 1.47, -2.96], "O156": [-2.17, 2.49, 0.1], "O189": [-2.66, -1.02, -1.69], "Si10": [1.18, -1.98, 2.44], "O162": [-1.29, 0.52, -3.32], "Si2": [2.87, 2.2, 1.03], "O199": [-1.02, -3.12, -1.95], "Si139": [-1.48, 3.43, -1.01], "O202": [3.36, -0.66, -1.84], "O161": [2.98, -2.76, -0.23], "Si12": [1.25, 3.43, 2.3], "H113": [0.7, -2.39, -3.61]}}], "hydrogen's_vibrations_in_r²SCAN": {"charge": "0", "stretches_with_only_that_bond's_atoms_moving_per_cm": [{"bond": "N209–H211", "length_angstrom": 1.01, "with_H": {"harmonic": 3555, "anharmonic_fundamental": 3403}, "with_D": {"harmonic": 2597, "anharmonic_fundamental": 2516}}]}, "higher_forms_with_the_passivant": {"charge 0": {"r²SCAN": [{"eV_higher": 0.12, "net_spin_moment_mu_B": 0, "new_bonds_angstrom": {"Si1–N209": 1.71, "N209–H210": 1.01, "N209–H211": 1.01}}, {"eV_higher": 0.23, "net_spin_moment_mu_B": 0, "new_bonds_angstrom": {"Si1–N209": 1.69, "N209–H210": 1.0, "N209–H211": 1.01}}]}}, "run_times": ["r²SCAN relaxation in our DFT code, 12 runs (207 to 208 atoms): 57 to 422 s each on 16 vCPUs (AMD EPYC, Intel Xeon).", "search of the defect's forms with the learned potential PET-MAD, 3 runs (207 to 210 atoms): 198 to 548 s each on 16 vCPUs (AMD EPYC, Intel Xeon).", "r²SCAN single point with a search for lower states in our DFT code, 4 runs (207 to 208 atoms): 113 to 187 s each on 16 vCPUs (AMD EPYC, Intel Xeon).", "r²SCAN rough single points on the proposed forms in our DFT code, 8 runs (207 to 210 atoms): 30 to 133 s each on 16 vCPUs (AMD EPYC 9755, Intel Xeon).", "HSE06 relaxation in our DFT code (208 atoms): 292 s on 16 vCPUs (AMD EPYC).", "HSE06 single point with a search for lower states in our DFT code, 4 runs (207 to 208 atoms): 31 to 36 s each on one H200.", "HSE06 relaxation in our DFT code, 3 runs (207 atoms): 15 to 24 s each on one H200.", "HISS single point with a search for lower states in our DFT code, 3 runs (207 atoms): 49 to 57 s each on one H200.", "HISS single point with a search for lower states in our DFT code, 2 runs (208 to 210 atoms): 49 to 64 s each on one H100.", "TASK single point with a search for lower states in our DFT code, 4 runs (207 to 208 atoms): 99 to 264 s each on 16 vCPUs (AMD EPYC, Intel Xeon).", "r²SCAN relaxation in our DFT code, 11 runs (210 atoms): 12 to 26 s each on one H100.", "relaxations with a learned potential, and not DFT, 2 runs (210 atoms): 8 to 9 s each on one shared H100.", "r²SCAN single point with a search for lower states in our DFT code (210 atoms): 12 s on one H100.", "HSE06 relaxation in our DFT code (210 atoms): 16 s on one H100.", "HSE06 single point with a search for lower states in our DFT code (210 atoms): 34 s on one H100.", "r²SCAN displacements of hydrogen in our DFT code (210 atoms): 415 s on 16 vCPUs (AMD EPYC 9755)."]}